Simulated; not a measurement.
{"formula": "K2Ho2US6", "space_group": "C2/m", "property": "effective masses", "method": {"name": "r²SCAN+rVV10 without spin–orbit coupling or phonons, as the bare bands' conductivity masses, averaged over each edge's carriers at 300 K", "program": "Our DFT code and BoltzTraP2 26.3.1 (and our DFT code for the ground state's spin–orbit coupling)"}, "notes": ["A carrier's mass is the harmonic mean over directions.", "The distance to the next band is the least at one k-point, among the states within 0.1 eV of the edge.", "The masses are averaged over magnetic domains.", "Real 4f levels, which are left out, can lie within the gap, and then take the place of a band edge.", "The moments are held in their order, which a real crystal may have lost at 300 K. Another order, even of nearly the same energy, can halve or double a heavy mass.", "Values are capped at 50 mₑ. A heavier mass is only rough, and the interpolation's noise can make it far too light.", "In reality an actinide's 5f bands are much changed by spin–orbit coupling and by correlation, which are left out, so the figures for any edge that is made of them are only a rough guide.", "The remaining notes are on the crystal's structure and ground state.", "Ho is calculated as trivalent, with its 4f electrons held in the core, so their moment and levels are left out. Its PAW file is pslibrary's, regenerated with an added f projector that was set by agreement with VASP.", "A partly filled 5f shell has several states in r²SCAN, and a calculation can end in one that is up to 0.1 eV per atom above the lowest, with another gap and another ranking of the magnetic orders.", "The ground state's moments on uranium are the spins alone, without the orbital moments that spin–orbit coupling brings. The real moments on uranium, and their order, may be quite different, or they may vanish.", "r²SCAN puts the filled 5f levels of uranium too high and the empty ones too low, so the real gap may be much wider than r²SCAN's.", "With spin–orbit coupling a gap in r²SCAN+rVV10 is usually too narrow, so it needn't be nearer the real one than the gap without.", "r²SCAN+rVV10 can choose the wrong magnetic order, or give one to a crystal that really has none."], "caution": "Some of these results are doubtful; see the notes after them.", "structure": {"cell": {"a": 6.894, "b": 11.981, "c": 7.726, "beta": 107.49}, "sites": [["K", "4g", 0, 0.168, 0], ["Ho", "4h", 0, 0.3335, 0.5], ["U", "2c", 0, 0, 0.5], ["S", "4i", 0.2638, 0, 0.3019], ["S", "8j", 0.2315, 0.1672, 0.6983]], "relaxed_in": "r²SCAN+rVV10", "starting_structure": "a calculated one from the Alexandria database"}, "values": {"electron_mass_mₑ": 24, "electron_masses_by_direction_mₑ": {"at 3° from a": 14, "along b": 24, "at 3° from the normal to the ab plane": "over 50"}, "electron_density_of_states_mass_mₑ": 14, "effective_density_of_conduction_states_at_300_K_per_cm3": 1.3e+21, "distance_to_the_next_conduction_band_of_its_spin_eV": 0.19, "hole_mass_mₑ": "over 50", "hole_masses_by_direction_mₑ": {"along b": 35, "along a": "over 50", "normal to the ab plane": "over 50"}, "hole_density_of_states_mass_mₑ": 22, "effective_density_of_valence_states_at_300_K_per_cm3": 2.6e+21, "distance_to_the_next_valence_band_of_its_spin_eV": 0.01}, "ground_state": {"method": "r²SCAN+rVV10", "program": "Our DFT code, and our DFT code for spin–orbit coupling", "energy_above_hull_meV_per_atom": 19, "magnetic_order_without_4f_moments": "antiferromagnetic", "kind_of_order_is_decided_in_this_method": false}, "notes_on_the_results": {"notes": ["Electrons: 14.4 mₑ at 3° from a, 24.5 along b and 79 at 3° from the normal to the ab plane, with a harmonic mean of 24.4. Their density-of-states mass, with all bands and valleys, is 14.0 mₑ. At the edge's own wavevector, the next band of its spin lies 0.29 eV higher. Among the states within 0.1 eV of the edge, that vertical distance falls to about 0.19 eV.", "Holes: 35.3 mₑ along b, 51 along a and 470 normal to the ab plane, with a harmonic mean of 60. Their density-of-states mass, with all bands and valleys, is 22.1 mₑ. At the edge's own wavevector, the next band of its spin lies 0.02 eV lower. Among the states within 0.1 eV of the edge, that vertical distance falls to about 0.01 eV.", "The gap of these bands, 0.97 eV, is well under HSE06's, 2.83, so their edges may be other states than the real ones, or have other shapes.", "The magnetic cell is twice as large as the crystal's primitive cell. That folds the bands, so the next band can be the same one, brought from another wavevector.", "The remaining notes are on the crystal's structure and ground state.", "The magnetic order is undecided, since the lowest states are too close to rank with confidence.", "The gap depends on the order: in r²SCAN+rVV10 and on the same k-points, another state, with a net moment of 2.0 μB per formula unit, has a gap that is 0.13 eV narrower.", "In its magnetic order, a distortion strains the crystal by up to 0.3%, which is averaged out in the structure that is given.", "The earlier builds can't add it with PAW files that hold 4f electrons in the core. The runs started from the ground state's moments, but not from its filling of the f orbitals, and may have ended in another. The two runs' gaps are 0.91 eV with the coupling and 1.02 eV without it, and the gap that is given adds that change to the ground state's own. The run with the coupling was started afresh, and also from the state without it. The starts ended within 0.1 meV per atom of each other, and the first is given. The spins' common axis was held where it started, and another may be lower in energy."], "on_the_method": {"known_error": "We have no test on magnets or on bands as narrow as its electrons' and holes', whose masses depend strongly on the functional, and whose real carriers often hop as small polarons."}}, "run_times": {"this_property": ["Our DFT code, r²SCAN+rVV10 single point with band energies, 5 runs (22 atoms, 80 k-points, spin-polarised): from 32 s (bands at 1 k-point) to 86 s (bands at 320 k-points) on 16 vCPUs (AMD EPYC), summing to 5.4 min.", "BoltzTraP2, band interpolation and Boltzmann transport (22 atoms, 10 bands, 254 irreducible k-points): 4 s on 4 vCPUs (AMD EPYC).", "Together these used 87 vCPU-minutes."]}}